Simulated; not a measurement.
{"formula": "Li2Te", "space_group": "Fm-3m", "property": "relaxed structure and ground state", "method": {"name": "r²SCAN", "program": "dft", "spin_orbit_shift_from": {"band gap": "r²SCAN+SOC", "formation energy": "r²SCAN+SOC"}, "in_general": "The crystal is relaxed with density functional theory in a plane-wave PAW code, using r²SCAN, a meta-GGA functional, with spin. DFT starts from a learned potential's guess (PET-MAD or PET-OMat) where that lies near the starting structure, and from the starting structure too where the guess goes far. A few collinear magnetic orders are tried wherever a moment survives, and the relaxation keeps the starting symmetry unless such an order lowers it. All this is at 0 K, for perfectly ordered crystals, without zero-point energy, spin–orbit coupling, a Hubbard U or long-range dispersion forces."}, "values": {"volume_Å3_per_atom": 23.01, "density_g_per_cm3": 3.4, "formation_energy_eV_per_atom": -1.196, "cohesive_energy_eV_per_atom": 3.0, "band_gap_eV": 2.94, "least_direct_gap_eV": 3.83, "formation_energy_with_spin_orbit_eV_per_atom": -1.188, "band_gap_with_spin_orbit_eV": 2.68, "magnetic_order": "none"}, "structure": {"cell": {"a": 6.512}, "sites": [["Li", "8c", 0.25, 0.25, 0.25], ["Te", "4a", 0, 0, 0]], "relaxed_in": "r²SCAN", "starting_structure": "a measured one from the Crystallography Open Database", "before_relaxation": {"space_group": "Fm-3m", "cell": {"a": 6.504}, "sites": [["Li", "8c", 0.25, 0.25, 0.25], ["Te", "4a", 0, 0, 0]]}}, "measured": ["Measured at an unlisted temperature: a = 6.504 Å (Zintl et al., Zeitschrift für Elektrochemie und angewandte physikalische Chemie 40, 588, 1934; COD 1010875). Cells that old were often given in kX units, and so may be 0.2% too short. The relaxed volume is 0.4% larger."], "notes_on_the_results": {"notes": ["Relaxed Li₂Te: space group Fm-3m, 3 atoms in the primitive cell, 23.01 Å³ per atom, 3.40 g/cm³", "Neighbours: Li has 4 Te at 2.82 Å [LiTe₄ tetrahedron]. Te has 8 Li at 2.82 Å [TeLi₈ cube]. The shortest Li–Li distance is 3.26 Å.", "Formation energy: −1.196 eV per atom, from bcc Li (space group Im-3m) and trigonal Te (space group P3_121).", "Magnetism: no moments survive from a start with parallel spins.", "Band gap (r²SCAN): 2.94 eV, indirect, from Γ to X. The least direct gap is 3.83 eV, at Γ.", "Band gap in r²SCAN, with spin–orbit coupling: 2.68 eV, against 2.94 eV without it. With it the least direct gap is 3.57 eV.", "In r²SCAN the coupling raises the formation energy by 0.008 eV per atom, to −1.188."]}, "run_times": {"this_calculation": ["r²SCAN single point, 3 runs (3 atoms): from 2 s (8×8×8 k-mesh) to 3 s (5×5×5 k-mesh, spin-polarised) on 4 vCPUs, summing to 7 s.", "r²SCAN relaxation (3 atoms, 5×5×5 k-mesh, 4 steps): 5 s on 4 vCPUs (Intel Xeon Platinum 8488C).", "r²SCAN single point with band energies, 3 runs (3 atoms, 5×5×5 k-mesh): from 2 s (bands at 11 k-points) to 4 s (bands at 47 k-points) on 4 vCPUs, summing to 9 s.", "r²SCAN+SOC single point with band energies (3 atoms, 5×5×5 k-mesh, bands at 9 k-points): 4 s on 4 vCPUs (Intel Xeon 6975P-C).", "r²SCAN+SOC single point with band energies (3 atoms, 5×5×5 k-mesh, with a search for the band edges over many further k-points): 8 s on 16 vCPUs (Intel Xeon).", "Together these used 3.8 vCPU-minutes."]}}